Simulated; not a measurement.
{"subject": "A step of wet etching: the Si–O bond of Si(OH)₃–OSiH₃, attacked in water by water, helped by NH₃, with 3 further water molecules", "context": "The cluster is a free molecule that stands for one site of SiO₂, with no lattice to hold it. The etchant is met in ammonia and the SC-1 clean. Clusters and etchants are crossed systematically, so this needn't be a workable etch, and one step's rate isn't a film's etch rate.", "cluster_smiles": "O[Si:1](O)(O)[O:2][SiH3]", "etchant_smiles": "[OH2:3].N", "numbered_atoms": "1 is the centre, 2 leaves it, and 3 or an atom like it attacks. Protons on N, O, S and halogens are free to move, so the names are of the starting forms.", "total_charge": 0, "method": {"search": "A learned potential (OrbMol-v2), with a correction for the solvent that we fitted to DFT, searched at random for the complexes, intermediates and saddles, with protons passing directly or by way of the other molecules. It kept only paths on which the named etchant breaks the named bond, though a water may bind the centre too, and which leave the cluster's other bonds whole. So an attack by another of the molecules, on another bond or on a capping group may be faster. Most of that search ran on a quicker network that we taught to copy the potential, which then refined the lowest. All structures are closed shells, so no path by way of radicals, or of the solid's own electrons and holes, was searched.", "structures_and_vibrations": "B3LYP-D4 in PySCF, in a C-PCM continuum of water with SMD's radii (but at least 2 Å for metals), then converged the lowest candidates, followed each saddle downhill to both its ends by relaxations in short steps, and gave the vibrations, by differences of its forces. Its basis is def2-SVP on H to F, and def2-TZVP on heavier atoms without the main groups' f functions, with diffuse functions on N, chalcogens and halogens. Every structure, vibration and energy here is from DFT or beyond. ", "energies": "Final energies are single points by PySCF, in the def2-TZVPD basis with density fitting, in SMD's continuum of water at 25 °C, with SMD18's radii for Br and I and at least 2 Å for each metal. Elements past Kr have def2's scalar-relativistic core potentials, and there is no other relativity, no spin–orbit coupling and no counterpoise correction. The second continuum is C-PCM, with 1.2 times the van der Waals radii (1.32 Å for H, and at least 2.4 Å for metals) and no surface tensions. The values in a vacuum are on the same structures. There most ions with two or more negative charges don't bind their last electrons, which only the basis holds in. CCSD(T) is a composite estimate of its basis limit in a vacuum, with ωB97M-V's solvation energy added: Hartree–Fock in quadruple zeta, MP2's correlation extrapolated from triple and quadruple zeta (both by PySCF), and Psi4's DLPNO-CCSD(T) less its local MP2 in triple zeta, with its normal cut-offs, but for a tight one on pairs and looser ones on triples. The bases are jun-cc-pV(n+d)Z for H, B to F and Al to Cl, cc-pwCVnZ for the d block, and aug-cc-pwCVnZ less its highest diffuse shell for the heavier p block, with core potentials from Cu on. The d block's outer cores and the heavier p block's d shells are correlated, and other cores are frozen. On 14 small reactions of ours, the local approximation was 0.014 eV (0.6% of their mean size) from canonical CCSD(T) on average, and at most 0.04 eV (3%), and bound every complex a little too weakly.", "charges_and_bond_orders": "Charges, Wiberg's bond orders (both in intrinsic atomic orbitals) and frontier levels are ωB97M-V's in SMD. Atoms are numbered by their lines in that point's own structure, and angles are in degrees.", "free_energies": "A free energy adds to each method's energy the zero-point and thermal terms of a rigid rotor and harmonic oscillator, with Grimme's free-rotor entropy for soft modes, at 1 mol/L. Each state is the lowest arrangement that was found for it, with no symmetry number or entropy of conformers, so values are for one bond. Changes of conformer and of hydrogen bonds, the moves of protons away from an intermediate's centre or within the reactants' and products' complexes, and a metal's uptake of water are all taken to be fast.", "barriers_and_rates": "The barrier is the largest rise in free energy along the path, from the separate reactants, their complex, or any intermediate that is reached before that rise's top. B3LYP-D4, with estimated thermal terms, judges which minima off the path are so reached. But where such a minimum seemed deep enough to raise the barrier, and its way in lay within about 30 kJ/mol of that top, ωB97M-V at 25 °C settles it for all methods. Every method's barrier is along the path that is lowest by ωB97M-V, which needn't be its own lowest. Rates are Eyring's, with no tunnelling or recrossing. The continuum is that of pure water at 25 °C at every temperature, which is a rough stand-in for a hot or concentrated bath, and its own entropy is counted in the energy. Bringing molecules together costs a gas's entropy here, so a barrier from the separate reactants probably grows too fast with temperature, by roughly 15 kJ/mol in 100 K, and these rates give no reliable activation energy."}, "known_errors": "These calculations missed their check against measurements, in every method. On 31 measured rates of molecules in water, ωB97M-V's barriers are 13 kJ/mol (17%) off on average, which is over a hundredfold in rate. It orders 49 of 53 clearly different pairs of molecules' rates rightly, but its differences are about as far off as the measured ones are large. Against 19 etch rates of Si, Ge and their compounds, each taken as one site's barrier, it's 27 kJ/mol (30%) off, and orders only 16 of 21 clear pairs rightly, so it doesn't predict selectivities. Its 22 activation energies are 30 kJ/mol (51%) too low on average. No molecule tested an oxidation, fluoride's attack on Si, or any bond of Si or Ge but Si–O, and nothing tested HfO₂, ZrO₂, a low-k film or any III–V compound but AlN. For Si–O bonds, ωB97M-V's barriers are 13 kJ/mol (19%) too high on average for four methylsiloxanes with H₃O⁺ and OH⁻, but 30 (30%) too low against six etch rates of silica. Water's own path also runs in such a bath, so a barrier above water's doesn't mean that this etchant slows the step. In our own tests, three new searches in place of the one, with an earlier and less thorough way of following them up, moved 102 barriers by 4 kJ/mol (6%) on average, 13 of them by over 10, and by at most 26. Converging and vibrating the structures again in a triple-zeta basis on every atom moved 21 smaller cases' barriers by 1.2 kJ/mol (1.4%) on average, and by at most 4. The forces leave out the grid's response. Adding it, on a finer grid, moved 34 structures' free energies by 0.3 kJ/mol on average (0.4% of a typical barrier), and by at most 3.", "separate_reactants": {"about": "The zero of every level is the cluster alone at 1 mol/L, and the etchant together with its waters at 1 mol/L, each in the continuum.", "cluster": {"centre": "Si2", "centre's_charge": 1.97, "centre's_neighbours": [{"atoms": "Si2–O5", "group": "O(Si), which leaves", "length_ang": 1.618, "bond_order": 0.72, "charge": -1.03, "hydrogen_bonds_accepted": 0}, {"atoms": "Si2–O1", "group": "OH", "length_ang": 1.633, "bond_order": 0.75, "charge": -0.91, "hydrogen_bonds_accepted": 0, "angle_from_the_leaving_atom": 112}, {"atoms": "Si2–O3", "group": "OH", "length_ang": 1.638, "bond_order": 0.75, "charge": -0.92, "hydrogen_bonds_accepted": 0, "angle_from_the_leaving_atom": 105}, {"atoms": "Si2–O4", "group": "OH", "length_ang": 1.633, "bond_order": 0.75, "charge": -0.91, "hydrogen_bonds_accepted": 0, "angle_from_the_leaving_atom": 112}], "highest_filled_eV": -11.136, "lowest_empty_eV": 0.59}, "etchant_with_its_waters": {"molecules": "NH₃ + 4 H₂O", "highest_filled_eV": -10.638, "imaginary_modes_counted_as_real_per_cm": ["34i"]}}, "mechanism": "associative: the centre takes a new group, and the bond breaks afterwards", "lowest_path_found": [{"point": "the reactants' complex", "molecules": "Si₂H₅O₄⁻ + NH₄⁺ + 4 H₂O", "free_energy_at_25_C_kJ_per_mol": {"ωB97M-V": 13.2, "PBE0-D3(BJ)": 3.0, "r²SCAN-D4": 0.4, "LC-ωPBE-D3(BJ)": 8.9, "ωB97M-V in C-PCM": 16.3}, "energy_without_thermal_terms_by_ωB97M-V_kJ_per_mol": -52.2, "centre": "Si2", "centre's_charge": 1.89, "centre's_neighbours": [{"atoms": "Si2–O5", "group": "O(Si), which leaves", "length_ang": 1.648, "bond_order": 0.68, "charge": -1.02, "hydrogen_bonds_accepted": 0}, {"atoms": "Si2–O1", "group": "OH", "length_ang": 1.645, "bond_order": 0.75, "charge": -0.95, "hydrogen_bonds_accepted": 0, "angle_from_the_leaving_atom": 103}, {"atoms": "Si2–O3", "group": "O", "length_ang": 1.592, "bond_order": 0.9, "charge": -1.04, "hydrogen_bonds_accepted": 3, "angle_from_the_leaving_atom": 113}, {"atoms": "Si2–O4", "group": "OH", "length_ang": 1.66, "bond_order": 0.7, "charge": -0.93, "hydrogen_bonds_accepted": 0, "angle_from_the_leaving_atom": 108}], "imaginary_modes_counted_as_real_per_cm": ["12i"]}, {"point": "saddle 1", "what": "Between the two ends of its descents, Si2–O11 forms and H27 moves from O11 to N8.", "unstable_mode_per_cm": "556i", "that_mode_mostly_changes": ["N8–H27", "O11–H27"], "free_energy_at_25_C_kJ_per_mol": {"ωB97M-V": 57.1, "PBE0-D3(BJ)": 56.1, "r²SCAN-D4": 46.0, "LC-ωPBE-D3(BJ)": 56.2, "ωB97M-V in C-PCM": 68.3}, "energy_without_thermal_terms_by_ωB97M-V_kJ_per_mol": -12.9, "centre": "Si2", "centre's_charge": 1.87, "centre's_neighbours": [{"atoms": "Si2–O5", "group": "O(Si), which leaves", "length_ang": 1.684, "bond_order": 0.62, "charge": -1.03, "hydrogen_bonds_accepted": 0}, {"atoms": "Si2–O1", "group": "OH", "length_ang": 1.671, "bond_order": 0.69, "charge": -0.88, "hydrogen_bonds_accepted": 1, "angle_from_the_leaving_atom": 95}, {"atoms": "Si2–O3", "group": "OH", "length_ang": 1.661, "bond_order": 0.73, "charge": -0.91, "hydrogen_bonds_accepted": 0, "angle_from_the_leaving_atom": 95}, {"atoms": "Si2–O4", "group": "OH", "length_ang": 1.672, "bond_order": 0.69, "charge": -0.88, "hydrogen_bonds_accepted": 1, "angle_from_the_leaving_atom": 94}, {"atoms": "Si2–O11", "group": "OH₂", "length_ang": 2.081, "bond_order": 0.32, "charge": -0.76, "hydrogen_bonds_accepted": 1, "angle_from_the_leaving_atom": 178}], "other_changing_bonds": [{"atoms": "N8–H27", "length_ang": 1.364, "bond_order": 0.38}, {"atoms": "O11–H27", "length_ang": 1.157, "bond_order": 0.48}]}, {"point": "intermediate 1", "what": "an adduct", "molecules": "Si₂H₇O₅⁻ + NH₄⁺ + 3 H₂O", "free_energy_at_25_C_kJ_per_mol": {"ωB97M-V": 39.8, "PBE0-D3(BJ)": 40.0, "r²SCAN-D4": 32.8, "LC-ωPBE-D3(BJ)": 40.4, "ωB97M-V in C-PCM": 45.0}, "energy_without_thermal_terms_by_ωB97M-V_kJ_per_mol": -48.9, "centre": "Si2", "centre's_charge": 1.85, "centre's_neighbours": [{"atoms": "Si2–O5", "group": "O(Si), which leaves", "length_ang": 1.777, "bond_order": 0.52, "charge": -1.02, "hydrogen_bonds_accepted": 1}, {"atoms": "Si2–O1", "group": "OH", "length_ang": 1.687, "bond_order": 0.69, "charge": -0.91, "hydrogen_bonds_accepted": 0, "angle_from_the_leaving_atom": 89}, {"atoms": "Si2–O3", "group": "OH", "length_ang": 1.697, "bond_order": 0.66, "charge": -0.89, "hydrogen_bonds_accepted": 1, "angle_from_the_leaving_atom": 89}, {"atoms": "Si2–O4", "group": "OH", "length_ang": 1.699, "bond_order": 0.66, "charge": -0.9, "hydrogen_bonds_accepted": 1, "angle_from_the_leaving_atom": 90}, {"atoms": "Si2–O10", "group": "OH", "length_ang": 1.78, "bond_order": 0.55, "charge": -0.91, "hydrogen_bonds_accepted": 1, "angle_from_the_leaving_atom": 178}]}, {"point": "saddle 2", "what": "Between the two ends of its descents, Si2–O5 breaks.", "unstable_mode_per_cm": "197i", "that_mode_mostly_changes": ["Si2–O5"], "free_energy_at_25_C_kJ_per_mol": {"ωB97M-V": 62.6, "PBE0-D3(BJ)": 59.0, "r²SCAN-D4": 53.2, "LC-ωPBE-D3(BJ)": 64.7, "ωB97M-V in C-PCM": 65.3}, "energy_without_thermal_terms_by_ωB97M-V_kJ_per_mol": -15.3, "centre": "Si2", "centre's_charge": 1.89, "centre's_neighbours": [{"atoms": "Si2–O5", "group": "O(Si), which leaves", "length_ang": 2.301, "bond_order": 0.23, "charge": -1.05, "hydrogen_bonds_accepted": 1}, {"atoms": "Si2–O1", "group": "OH", "length_ang": 1.684, "bond_order": 0.65, "charge": -0.89, "hydrogen_bonds_accepted": 1, "angle_from_the_leaving_atom": 174}, {"atoms": "Si2–O3", "group": "OH", "length_ang": 1.659, "bond_order": 0.7, "charge": -0.89, "hydrogen_bonds_accepted": 1, "angle_from_the_leaving_atom": 79}, {"atoms": "Si2–O4", "group": "OH", "length_ang": 1.658, "bond_order": 0.71, "charge": -0.91, "hydrogen_bonds_accepted": 1, "angle_from_the_leaving_atom": 80}, {"atoms": "Si2–O9", "group": "OH", "length_ang": 1.649, "bond_order": 0.74, "charge": -0.9, "hydrogen_bonds_accepted": 0, "angle_from_the_leaving_atom": 87}]}, {"point": "the products' complex", "molecules": "SiH₄O₄ + SiH₃O⁻ + NH₄⁺ + 3 H₂O", "free_energy_at_25_C_kJ_per_mol": {"ωB97M-V": 24.6, "PBE0-D3(BJ)": 10.7, "r²SCAN-D4": 4.2, "LC-ωPBE-D3(BJ)": 21.3, "ωB97M-V in C-PCM": 26.6}, "energy_without_thermal_terms_by_ωB97M-V_kJ_per_mol": -50.0, "centre": "Si2", "centre's_charge": 1.93, "centre's_neighbours": [{"atoms": "Si2–O5", "group": "O(Si), which leaves", "length_ang": 3.652, "bond_order": 0, "charge": -1.02, "hydrogen_bonds_accepted": 3}, {"atoms": "Si2–O1", "group": "OH", "length_ang": 1.644, "bond_order": 0.73, "charge": -0.92, "hydrogen_bonds_accepted": 0}, {"atoms": "Si2–O3", "group": "OH", "length_ang": 1.648, "bond_order": 0.72, "charge": -0.93, "hydrogen_bonds_accepted": 1}, {"atoms": "Si2–O4", "group": "OH", "length_ang": 1.625, "bond_order": 0.79, "charge": -0.96, "hydrogen_bonds_accepted": 0}, {"atoms": "Si2–O9", "group": "OH", "length_ang": 1.63, "bond_order": 0.76, "charge": -0.95, "hydrogen_bonds_accepted": 0}]}], "barrier": {"at_25_C_kJ_per_mol": {"ωB97M-V": 62.6, "PBE0-D3(BJ)": 59.0, "r²SCAN-D4": 53.2, "LC-ωPBE-D3(BJ)": 64.7, "ωB97M-V in C-PCM": 68.3}, "range_over_the_methods_kJ_per_mol": 15.1, "that_range_as_percent_of_ωB97M-V's_barrier": 24, "by_ωB97M-V_it_runs": "from the separate reactants to saddle 2", "its_parts_by_ωB97M-V_kJ_per_mol": {"energy_in_a_vacuum": -36.5, "the_continuum": 21.2, "zero_point_energy": 17.7, "thermal_enthalpy": -5.3, "minus_T_times_entropy": 65.5}, "the_same_rise_by_the_structures'_B3LYP-D4_kJ_per_mol": 66.6}, "rates": [{"celsius": 25, "barrier_by_ωB97M-V_kJ_per_mol": 62.6, "log10_of_the_rate_per_second_with_1_mol_per_L_of_etchant": {"ωB97M-V": 1.8, "PBE0-D3(BJ)": 2.5, "r²SCAN-D4": 3.5, "LC-ωPBE-D3(BJ)": 1.5, "ωB97M-V in C-PCM": 0.8}, "log10_of_the_dilute_rate_constant_from_the_separate_reactants_by_ωB97M-V_L_per_mol_s": 1.8}, {"celsius": 80, "barrier_by_ωB97M-V_kJ_per_mol": 74.6, "log10_of_the_rate_per_second_with_1_mol_per_L_of_etchant": {"ωB97M-V": 1.8, "PBE0-D3(BJ)": 2.4, "r²SCAN-D4": 3.2, "LC-ωPBE-D3(BJ)": 1.5, "ωB97M-V in C-PCM": 1.0}}], "net_reaction": {"about": "That bond's reaction with the neutral reagent, between separate molecules in the continuum with no explicit water, each at 1 mol/L but for water, which is pure. Against eight measured equilibria, ωB97M-V's net reactions are 28 kJ/mol (109%) too favourable for the four in which HF replaces a borate's OH, and 6 (47%) off on average for the rest.", "smiles": "O + O[Si](O)(O)O[SiH3] >> O[SiH3] + O[Si](O)(O)O", "free_energy_at_25_C_kJ_per_mol": {"ωB97M-V": 4.7, "PBE0-D3(BJ)": 5.0, "r²SCAN-D4": 3.9, "LC-ωPBE-D3(BJ)": 6.6, "CCSD(T)": 7.1, "ωB97M-V in C-PCM": 5.4}, "energy_without_thermal_terms_by_ωB97M-V_kJ_per_mol": 17.2}, "other_saddles_or_held_points": {"about": "These are the structures' own B3LYP-D4 energies, with no thermal terms, above the reactants' complex. None is on the paths above.", "list": [{"between": ["intermediate 1", "an adduct"], "is_a_saddle": true, "energy_kJ_per_mol": 51.5, "changing_bonds_ang": ["O–H 1.15", "N–H 1.37"]}, {"between": ["the reactants' complex", "an adduct"], "is_a_saddle": true, "energy_kJ_per_mol": 59.2, "changing_bonds_ang": ["Si–O 2.27"]}]}, "starts_in_the_search": 10473, "series": ["Si–OSiH₃, with OH or F on the centre, in which what changes is the number of F groups on the centre", "Si–OSiH₃, with OH or OSiH₃ on the centre, in which what changes is the number of OSiH₃ groups on the centre", "Si(OH)₂–OSiH₃, with OH or O⁻ on the centre, in which what changes is the number of O⁻ groups on the centre", "Si(OH)₃ bound to another Si through O, in which what changes is the group that leaves", "Si–OSiH₃, with OH or CH₃ on the centre, in which what changes is the number of CH₃ groups on the centre", "Si–OSiH₃, with OH or H on the centre, in which what changes is the number of H groups on the centre", "Si–OSiH₃, with OH or NH₂ on the centre, in which what changes is the number of NH₂ groups on the centre", "Si(OH)₃ bound to SiH₃ through a bridge, in which what changes is the bridge", "Si(OH)₃–OSiH₃ with each etchant"], "structures_ang": {"the separate cluster": ["O -1.291 1.929 0.038", "Si -0.788 0.436 0.470", "O 0.247 0.451 1.739", "O -2.203 -0.311 0.795", "O 0.019 -0.307 -0.720", "Si 1.414 -0.958 -1.309", "H -0.630 2.605 -0.171", "H -0.037 0.858 2.571", "H -2.192 -1.245 1.052", "H 2.207 0.100 -1.977", "H 2.203 -1.549 -0.201", "H 1.050 -2.008 -2.287"], "the reactants' complex": ["O 0.287 1.328 2.490", "Si -0.155 1.318 0.906", "O 0.506 0.164 0.030", "O 0.231 2.774 0.207", "O -1.798 1.208 0.966", "Si -3.093 0.444 0.309", "O 2.971 0.935 2.840", "N -0.068 -0.192 -2.550", "O -0.401 -2.298 0.433", "O -1.308 -2.726 -2.101", "O 3.072 -0.325 0.418", "H 1.257 1.237 2.672", "H -0.692 0.538 -2.908", "H -0.047 3.576 0.674", "H -2.842 0.120 -1.117", "H -4.266 1.345 0.408", "H -3.381 -0.811 1.045", "H 3.484 1.756 2.816", "H 3.138 0.498 1.965", "H 0.202 0.021 -1.532", "H 0.765 -0.238 -3.144", "H -0.564 -1.110 -2.560", "H 0.347 -2.857 0.691", "H -0.020 -1.377 0.322", "H -1.030 -2.654 -1.151", "H -2.277 -2.689 -2.083", "H 2.106 -0.135 0.214", "H 3.574 0.150 -0.260"], "saddle 1": ["O 0.276 -0.785 -0.688", "Si 0.458 0.846 -0.372", "O 0.390 1.938 -1.621", "O 0.299 1.394 1.200", "O 2.140 0.796 -0.304", "Si 3.346 -0.278 -0.530", "O 1.611 -0.063 3.143", "N -2.808 0.150 -2.504", "O 0.323 -2.183 1.843", "O -2.306 -1.036 1.664", "O -1.623 0.860 -0.395", "H -0.619 -1.119 -0.838", "H -0.496 2.196 -1.909", "H -0.600 1.466 1.548", "H 4.635 0.426 -0.316", "H 3.338 -0.834 -1.910", "H 3.265 -1.411 0.428", "H 1.236 0.538 2.457", "H 2.569 -0.046 2.998", "H -2.192 -0.399 -3.110", "H -3.629 -0.425 -2.299", "H -3.126 0.959 -3.044", "H 0.823 -1.532 2.386", "H 0.458 -1.863 0.929", "H -2.141 -0.375 0.960", "H -1.433 -1.463 1.798", "H -2.168 0.537 -1.363", "H -2.026 1.708 -0.148"], "intermediate 1": ["O 0.047 -1.358 2.549", "Si 0.102 -0.394 1.165", "O -1.328 0.234 0.502", "O 1.589 -0.086 0.401", "O -0.109 -1.852 0.171", "Si -0.803 -3.288 0.538", "O 0.028 3.544 0.993", "N 1.061 2.173 -1.264", "O 0.398 -1.555 -2.505", "O 0.285 1.105 2.106", "O -1.200 0.709 -2.250", "H 0.046 -0.851 3.373", "H -1.568 1.097 0.869", "H 1.870 -0.815 -0.171", "H 0.072 -4.152 1.372", "H -2.108 -3.132 1.232", "H -1.047 -4.001 -0.745", "H 0.694 2.857 -0.566", "H -0.914 3.766 0.954", "H 0.261 1.775 -1.802", "H 1.495 1.390 -0.733", "H 1.739 2.616 -1.890", "H 0.224 -1.716 -1.544", "H 0.038 -2.331 -2.960", "H 1.127 1.166 2.578", "H 0.071 2.661 1.454", "H -1.381 0.525 -1.299", "H -0.691 -0.086 -2.528"], "saddle 2": ["O -0.523 0.482 -2.433", "Si -0.969 0.538 -0.810", "O 0.407 1.304 -0.289", "O -1.143 -1.086 -0.523", "O -1.331 0.561 1.462", "Si -2.417 1.245 2.436", "O 0.561 -0.892 2.615", "N 1.542 -2.081 0.286", "O -2.356 1.420 -0.950", "O 1.887 -0.253 -3.514", "O 2.862 0.108 -0.940", "H -1.201 0.152 -3.040", "H 0.353 1.432 0.674", "H -1.436 -1.228 0.393", "H -1.848 2.328 3.295", "H -3.075 0.271 3.358", "H -3.519 1.882 1.637", "H -0.154 -0.315 2.204", "H 1.184 -0.273 3.025", "H 0.678 -2.176 -0.266", "H 2.159 -1.381 -0.189", "H 2.016 -2.985 0.372", "H -2.872 1.579 -0.146", "H 1.268 -1.705 1.228", "H 1.007 0.034 -3.165", "H 2.140 0.432 -4.152", "H 2.693 -0.041 -1.899", "H 2.086 0.647 -0.669"], "the products' complex": ["O 0.284 1.019 -3.763", "Si 0.186 0.355 -2.263", "O 1.523 0.710 -1.367", "O -1.149 0.888 -1.506", "O -1.140 1.032 1.072", "Si -2.415 1.612 1.881", "O -0.170 -1.329 1.523", "N 2.339 -1.395 0.319", "O 0.176 -1.243 -2.584", "O -0.710 -2.874 -0.645", "O 1.113 2.321 0.708", "H 0.387 1.980 -3.825", "H 1.429 1.372 -0.621", "H -1.170 0.936 -0.488", "H -2.117 2.914 2.553", "H -2.875 0.674 2.951", "H -3.590 1.852 0.989", "H -0.571 -0.403 1.397", "H -0.383 -1.607 2.425", "H 2.204 -0.645 -0.394", "H 2.486 -2.297 -0.145", "H 1.466 -1.431 0.901", "H -0.159 -1.859 -1.878", "H 3.151 -1.181 0.906", "H -0.606 -2.357 0.194", "H -1.662 -3.038 -0.728", "H 1.726 2.125 1.433", "H 0.248 1.869 0.957"]}, "run_times": ["search by a learned potential (OrbMol-v2) plus a model of solvation (28 atoms): 767 s on 32 vCPUs (Intel Xeon).", "convergence of saddles, with the descents to their ends, by B3LYP-D4 in C-PCM water, in PySCF, 4 runs (28 atoms): 582 to 802 s each on 8 vCPUs (AMD EPYC, Intel Xeon).", "relaxation of the lowest candidates by B3LYP-D4 in C-PCM water, in PySCF, 3 runs (28 atoms): 312 to 488 s each on 8 vCPUs (AMD EPYC, Intel Xeon).", "vibrations by B3LYP-D4 in C-PCM water, in PySCF, 5 runs (28 atoms): 772 to 1,077 s each on 16 vCPUs (AMD EPYC).", "search by a learned potential (OrbMol-v2) plus a model of solvation, 2 runs (12 to 16 atoms): 74 to 433 s each on 16 vCPUs (AMD EPYC).", "relaxation of the lowest candidates by B3LYP-D4 in C-PCM water, in PySCF, 5 runs (3 to 16 atoms): 17 to 195 s each on 4 vCPUs (AMD EPYC).", "vibrations by B3LYP-D4 in C-PCM water, in PySCF, 5 runs (3 to 16 atoms): 7 to 267 s each on 4 vCPUs (AMD EPYC).", "search by a learned potential (OrbMol-v2) plus a model of solvation, 3 runs (3 to 9 atoms): 10 to 208 s each on 4 vCPUs (AMD EPYC).", "def2-TZVPD single points in PySCF, in four functionals in SMD water, and in ωB97M-V also in C-PCM and a vacuum, 10 runs (3 to 28 atoms): 18 to 1,174 s each on 4 vCPUs (AMD EPYC, Intel Xeon)."]}